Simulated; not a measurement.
{"formula": "PrFeGe3", "space_group": "I4mm", "property": "surface energy and work function", "of": {"face": "(1 1 0)", "termination": "half a plane of Ge, with PrFeGe at 1.54 Å beneath it as cut"}, "method": {"name": "r²SCAN on a slab", "program": "our DFT code", "known_error": "In our r²SCAN tests on four faces of Fe and Ni, work functions were 0.25 to 1.0 eV too low, and Fe's mean surface energy matched measurement; other magnets' are untested."}, "notes": ["The slab was started in the crystal's magnetic order, and no other was tried at the face.", "The surface stress is rough: in our test on one face of a metal, it went from 0.8 to 1.9 N/m with the mesh and the thickness.", "The moments are sizes, for each element's outermost atoms, however deep those lie. Each is within a sphere whose radius is about 0.4 of its atom's shortest bond, so a change in that bond at the face changes the value by that alone.", "The cut leaves half of one plane on each side, and a face that ends in a whole plane can have very different values.", "The cut breaks 19.6 Pr–Ge (3.15 to 3.36 Å), 6.5 Fe–Ge (2.35 Å), 6.5 Ge–Ge (2.82 Å) and 6.5 Pr–Fe (3.52 Å) bonds per nm², for the two new faces together.", "The slab is bare and stoichiometric. A learned potential (PET-OMat) chose its cut and starting positions, from which r²SCAN relaxed it. A reconstruction may have been missed, and no other thickness was tried.", "The remaining notes are on the crystal's structure and ground state.", "Pr is calculated as trivalent, with its 4f electrons held in the core, so their moment and levels are left out. Its PAW file is pslibrary's, regenerated with an added f projector that was set by agreement with VASP.", "r²SCAN puts the magnetic metals Cr, Fe and Co too low in energy beside many of their compounds, so one that has been made can seem unstable, most of all where that element is among its competing phases.", "r²SCAN can give a metal moments that are too large, or that the real one lacks, and can choose the wrong order."], "caution": "The crystal's structure or ground state is in some doubt; see the notes after the results.", "values": {"surface_energy_J_per_m2": 1.09, "work_function_eV": 4.12, "tensile_surface_stress_averaged_over_directions_N_per_m": 0.4, "outer_atoms_move_out_from_slab_middle_A": {"Ge": -0.23}, "moment_within_spheres_of_topmost_atoms_μB": {"Fe": {"least": 2.03, "greatest": 2.49}}, "their_moment_within_spheres_in_the_crystal_μB": {"Fe": 1.55}}, "structure": {"cell": {"a": 4.368, "c": 9.894}, "sites": [["Pr", "2a", 0, 0, 0], ["Fe", "2a", 0, 0, 0.3301], ["Ge", "2a", 0, 0, 0.5616], ["Ge", "4b", 0, 0.5, 0.2413]], "relaxed_in": "r²SCAN", "starting_structure": "a calculated one from the Materials Project", "slab": {"atoms": 40, "thickness_A": 12.4, "surface_cell": {"a": 6.18, "b": 9.89, "gamma": 90.0}}}, "ground_state": {"method": "r²SCAN", "program": "our DFT code", "energy_above_hull_meV_per_atom": 56, "magnetic_order_without_4f_moments": "ferromagnetic"}, "notes_on_the_results": {"notes": ["Another cut of this face gives 1.08 J/m², as the mean of its two sides.", "The remaining notes are on the crystal's structure and ground state.", "Learned potentials relaxed some other structures of this formula and put them higher, and DFT didn't calculate them, so one may still be lower."]}, "run_times": {"this_property": ["The learned potential PET-OMat, first guess at the structure, which DFT may not use (5 atoms): 8 s on 4 vCPUs (Intel Xeon).", "The learned potential PET-OMat, screening and relaxations of candidate slabs, 4 runs (at most 96 atoms): from 28 s (1 face) to 2.3 min (12 faces) on 16 vCPUs, summing to 4.1 min.", "Our DFT code, r²SCAN relaxation in a fixed cell, 5 runs (spin-polarised, cell with vacuum): from 36 s (15 atoms, 81 k-points, 5 steps) to 3.7 min (30 atoms, 35 k-points, 7 steps) on 16 vCPUs (AMD EPYC), summing to 9.4 min.", "Our DFT code, r²SCAN single point, 7 runs (spin-polarised): from 36 s (15 atoms, 169 k-points, cell with vacuum) to 4.3 min (30 atoms, 70 k-points, cell with vacuum) on 16 vCPUs (AMD EPYC), summing to 13 min.", "Our DFT code, r²SCAN single point (5 atoms, 2,100 k-points, spin-polarised): 2.2 min on 4 vCPUs (AMD EPYC).", "Our DFT code, r²SCAN single point (5 atoms, 2,366 k-points, spin-polarised): 2.7 min on 4 vCPUs (Intel Xeon 6975P-C).", "Our DFT code, r²SCAN single point (10 atoms, 1,190 k-points, spin-polarised): 9 s on one H100 GPU.", "Together these used 7.5 vCPU-hours and 9 s of an H100.", "These runs were for 5 cuts of its faces together."]}}